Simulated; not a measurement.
{"formula": "CuSe6F2", "space_group": "P-1", "property": "relaxed structure and formation energy", "method": {"name": "r²SCAN+rVV10", "program": "dft", "known_error": "On crystals of molecules or chains in our tests, it missed measured formation enthalpies by 0.07 eV per atom and volumes by 3% on average. Its competing phases and elements may have used any of our builds. Put on one zero, their energies agreed within 0.13 meV per atom in nine of ten, but about one magnetic run in fifty ended in another state."}, "notes": ["DFT took every step of the relaxation. No distortion of lower symmetry was looked for, except any that an order of spins or orbitals brings, so the crystal may be unstable against one.", "The hull is built from a list of measured and predicted phases of these elements, in the same method. Most of those were relaxed by a learned potential and then loosely by DFT, which in a few left the potential's cell as it was.", "In our tests the cohesive energies of 22 transition metals missed by 0.4 eV per atom on average, and a compound carries its elements' errors in proportion.", "A label such as Se1 counts that element's sites, in the structure's order.", "The formation energy is relative to fcc Cu, trigonal Se and F₂ molecules.", "Our list of phases has no other structure of this formula, so none was compared.", "Its gap is called direct or indirect in the zone of the magnetic cell, which is twice as large as the crystal's primitive cell and folds its bands.", "Without a U, the gap in r²SCAN+rVV10 of a compound with moments on an open d shell can be several times too narrow.", "r²SCAN+rVV10 can choose the wrong magnetic order, or give one to a crystal that really has none."], "caution": "Some of these results are doubtful; see the notes after them.", "values": {"formation_energy_eV_per_atom": -0.508, "energy_above_hull_meV_per_atom": 111, "cohesive_energy_eV_per_atom": 2.96, "band_gap_eV": 0.58, "gap_is_direct": false, "least_direct_gap_eV": 0.67, "density_g_per_cm3": 4.81, "volume_Å3_per_atom": 22.06, "magnetic_order": "antiferromagnetic", "kind_of_order_is_decided_in_this_method": true, "net_moment_μB_per_formula_unit": 0.0, "dimensions_of_bonding": 1, "is_polar": false, "nearest_neighbours_Å": {"Cu–F": 1.82, "Se–Se": 2.32}, "neighbours": {"Cu": "2 F at 1.82 Å (180° apart) and 2 Se at 2.51 Å [CuF₂Se₂ square]", "Se1": "2 Se at 2.32 and 2.38 Å (100° apart)", "Se2": "2 Se at 2.32 and 2.40 Å (99° apart)", "Se3": "2 Se at 2.38 and 2.40 Å and 1 Cu at 2.51 Å", "F": "1 Cu at 1.82 Å"}, "lowest_mixture_of_other_formulas": [{"formula": "Se", "share_of_atoms": 0.667}, {"formula": "CuF2", "space_group": "P2_1/c", "share_of_atoms": 0.333, "formation_energy_eV_per_atom": -1.855, "structure_is_from": "the Materials Project"}], "energy_above_that_mixture_meV_per_atom": 111, "lower_form_from_a_second_start": {"space_group": "C2/m", "cell": {"a": 8.427, "b": 11.322, "c": 4.303, "beta": 105.4}, "sites": [["Cu", "2a", 0, 0, 0], ["Se", "4i", 0.2352, 0, 0.4878], ["Se", "8j", 0.1231, 0.3405, 0.6932], ["F", "4g", 0, 0.162, 0]]}}, "structure": {"cell": {"a": 4.2, "b": 7.05, "c": 7.146, "alpha": 76.4, "beta": 104.73, "gamma": 96.57}, "sites": [["Cu", "1a", 0, 0, 0], ["Se", "2i", 0.2104, 0.7858, 0.5229], ["Se", "2i", -0.0128, 0.4238, 0.2229], ["Se", "2i", 0.203, 0.2753, 0.7567], ["F", "2i", 0.3572, 0.0581, 0.1886]], "relaxed_in": "r²SCAN+rVV10", "before_relaxation": {"source": "a calculated one from the Alexandria database", "space_group": "P-1", "cell": {"a": 4.44, "b": 7.562, "c": 8.11, "alpha": 65.4, "beta": 89.41, "gamma": 82.31}, "sites": [["Cu", "1a", 0, 0, 0], ["Se", "2i", 0.0435, 0.7933, 0.4754], ["Se", "2i", 0.1025, 0.4457, 0.2482], ["Se", "2i", 0.2138, 0.2728, 0.7471], ["F", "2i", 0.2308, 0.0484, 0.1631]]}}, "notes_on_the_results": {"notes": ["The crystal's relaxation moved far from the starting structure.", "The strongest bonds, judged by their lengths, form chains, and the shortest contact between those is Se–F at 2.73 Å.", "Started from a learned potential's guess instead, DFT relaxes the crystal into another form, with space group C2/m and 21.99 Å³ per atom, which is 10 meV per atom lower, and which the energy above the hull doesn't count. That form is antiferromagnetic, with moments of up to 0.55 μB within atomic spheres.", "Neighbours in that form: Cu has 2 F at 1.83 Å (180° apart) and 4 Se (2 at 2.47 and 2 at 3.33 Å) [CuF₂Se₂ square; 4 more Se at 3.59 Å]. Se1 has 2 Se at 2.41 Å and 2 Cu at 2.47 and 3.33 Å. Se2 has 2 Se at 2.29 and 2.41 Å (101° apart). F has 1 Cu at 1.83 Å.", "In that form the strongest bonds, judged by their lengths, form chains, and the shortest contact between those is Se–F at 2.76 Å.", "The other values and the later notes are of the crystal, and not of that form."]}, "run_times": {"relaxation_and_ground_state": ["The learned potential PET-MAD, first guess at the structure, which DFT may not use (9 atoms): 15 s on 4 vCPUs (AMD EPYC).", "r²SCAN+rVV10 single point, 27 runs (spin-polarised): from 6 s (9 atoms, 54 k-points) to 28 s (18 atoms, 100 k-points, light settings) on 16 vCPUs (AMD EPYC), summing to 6.5 min.", "r²SCAN+rVV10 single point, 3 runs (9 atoms): from 11 s (112 k-points, light settings) to 20 s (45 k-points, spin-polarised) on 4 vCPUs (AMD EPYC), summing to 42 s.", "r²SCAN+rVV10 relaxation, 13 runs (spin-polarised): from 9 s (9 atoms, 56 k-points, 2 steps) to 65 s (18 atoms, 120 k-points, 6 steps) on 16 vCPUs (AMD EPYC), summing to 6.9 min.", "r²SCAN+rVV10 single point with band energies, 3 runs (18 atoms, 120 k-points, spin-polarised): from 28 s (bands at 15 k-points) to 62 s (bands at 203 k-points) on 16 vCPUs (AMD EPYC), summing to 2.0 min.", "Together these used 4.2 vCPU-hours."]}}